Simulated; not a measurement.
{"formula": "Rb2Al2O(OH)6", "space_group": "Aea2", "property": "refractive index and optical absorption", "method": {"name": "r²SCAN by independent particles, moved to HSE06's gap, without excitons, local fields, phonons or spin–orbit coupling", "program": "dft", "known_error": "In our tests on 54 crystals with direct gaps over 1.2 eV, it missed the refractive index measured below the gap by 3% on average, while Abbe numbers were about a quarter too high, and absorption near the edge was often only half the measured."}, "notes": ["The onsets share the error of HSE06's gap. In our tests on 19 crystals other than halides to which it gave over 6 eV, HSE06 missed the measured gap, mostly an edge of absorption, by 0.65 eV on average, and was usually too narrow.", "The remaining notes are on the crystal's structure and ground state.", "The gap in r²SCAN is typically 20 to 30% too narrow, by our tests."], "values": {"refractive_index_at_long_wavelengths": 1.51, "electronic_permittivity": 2.29, "refractive_index_at_589_nm": 1.52, "refractive_index_at_589_nm_by_polarisation": {"along a": 1.53, "along b": 1.53, "along c": 1.52}, "birefringence_at_long_wavelengths": 0.008, "birefringence_at_589_nm": 0.008, "abbe_number": 72, "onset_of_direct_absorption_at_1_per_μm_eV": 6.78, "onset_above_band_gap_eV": 0.48, "onset_of_direct_absorption_at_10_per_μm_eV": 7.67, "direct_absorption_at_589_nm_per_μm": 0, "efficiency_of_an_ideal_solar_cell_0.5_μm_thick_by_direct_absorption_percent": 0.0}, "structure": {"cell": {"a": 10.306, "b": 7.663, "c": 10.237}, "sites": [["Rb", "8b", 0.2016, 0.0274, 0], ["Al", "8b", -0.0003, 0.2914, 0.2349], ["O", "4a", 0, 0, 0.7972], ["O", "8b", 0.0517, 0.2249, 0.5708], ["O", "8b", 0.1153, 0.3324, 0.8263], ["O", "8b", 0.1496, 0.1817, 0.251], ["H", "8b", -0.0002, 0.3195, 0.9993], ["H", "8b", 0.123, 0.4552, 0.8008], ["H", "8b", 0.2294, 0.2431, 0.274]], "relaxed_in": "r²SCAN", "starting_structure": "a calculated one from the Open Quantum Materials Database"}, "ground_state": {"method": "r²SCAN", "program": "dft", "energy_above_hull_meV_per_atom": 0, "magnetic_order": "none"}, "notes_on_the_results": {"notes": ["Every transition is moved up by 1.12 eV, which makes the least direct gap 6.30 eV, as in HSE06. That is also its band gap.", "The transition across r²SCAN's least direct gap, at Γ, is forbidden or nearly so: its Kane energy 2|p|²/m is under 0.01 eV. The first transition at that point whose mean Kane energy is 1 eV or more lies 0.78 eV higher.", "Direct absorption that is under 1 per μm, but can still matter in a thick piece, begins at the least direct gap of 6.30 eV.", "Some polarisation reaches 1 per μm at 6.66 eV, and at 6.83 eV all of them do, a spread of 0.18 eV. By axis, it is first reached at 6.79 eV along a, 6.83 eV along b and 6.66 eV along c.", "Up to 13 eV, the mean ε₂, smoothed by 0.1 eV, has a peak of 2.2 at 11.0 eV."]}, "run_times": {"this_property": ["HSE06 single point with band energies (34 atoms, 16 k-points, bands at 3 k-points): 25 s on 16 vCPUs (AMD EPYC).", "r²SCAN single point with independent-particle optics (34 atoms, 48 k-points, 24-point k-mesh for the optics, 164 bands, k·p interpolation between the k-points): 2.9 min on 4 vCPUs (Intel Xeon).", "r²SCAN single point with independent-particle optics (34 atoms, 48 k-points, 1 k-point for the optics, 60 empty bands): 69 s on 4 vCPUs (Intel Xeon).", "Together these used 23 vCPU-minutes."]}}